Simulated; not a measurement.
{"formula": "Y5O4(TeO3)2Cl3", "space_group": "C2/m", "property": "spin–orbit splittings at the band edges", "method": {"name": "r²SCAN with spin–orbit coupling", "program": "dft", "known_error": "In our tests on 11 semiconductors with no atom heavier than tellurium, r²SCAN's split-off energies were typically 5% under the measured ones (in Carrier and Wei, arXiv:cond-mat/0403409), while its gaps are usually too narrow, and its spin splittings have had only one test against measurement (Sakano et al., arXiv:1205.3005)."}, "notes": ["The bands, and so the gap, were made self-consistent with spin–orbit coupling, with no atom moved.", "The crystal has an inversion, which with time reversal keeps every level twofold, so no band's spins are split.", "Coordinates of k are in the reciprocal axes of the conventional cell.", "The remaining notes are on the crystal's structure and ground state.", "The gap in r²SCAN is typically 20 to 30% too narrow, by our tests."], "values": {"r²SCAN_gap_without_the_coupling_eV": 3.99, "r²SCAN_gap_with_the_coupling_eV": 3.96, "valence_top_at": "near k = (0.5, 0, −0.08)", "conduction_bottom_at": "near k = (0.1, 0.52, −0.5)", "valence_spin_splitting_meV": 0, "valence_spin_splitting_coefficient_α_eV_Å": 0, "conduction_spin_splitting_meV": 0, "conduction_spin_splitting_coefficient_α_eV_Å": 0}, "structure": {"cell": {"a": 12.105, "b": 5.534, "c": 10.001, "beta": 90.47}, "sites": [["Y", "2a", 0, 0, 0], ["Y", "4i", 0.2888, 0, 0.9], ["Y", "4i", 0.4049, 0, 0.2237], ["Te", "4i", 0.0907, 0, 0.3305], ["Cl", "2d", 0, 0.5, 0.5], ["Cl", "4i", 0.1629, 0, 0.657], ["O", "4i", 0.238, 0, 0.293], ["O", "8j", 0.0587, 0.2447, 0.2013], ["O", "8j", 0.1439, 0.2533, 0.9426]], "relaxed_in": "r²SCAN", "starting_structure": "a guess, made by putting other elements into another crystal's structure, and relaxing or resizing it with learned potentials"}, "ground_state": {"method": "r²SCAN", "program": "dft", "energy_above_hull_meV_per_atom": 0, "magnetic_order": "none"}, "notes_on_the_results": {"notes": ["Without the coupling, neither edge is a threefold level that lies clear of the other bands, so no split-off energy is given."]}, "run_times": {"this_property": ["r²SCAN+SOC single point with band energies (20 atoms, 30 k-points, with a search for the band edges over many further k-points): 17 s on 16 vCPUs (AMD EPYC)."]}}